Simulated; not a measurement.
{"series": "The Ru–Sn system: Hall coefficients", "what_changes": "the structure, and the share of Sn where the formulas differ", "about": "These values are gathered from the members' own records, and the series may have further members that aren't given here. A pair of members is compared in the methods that have both. The methods disagree on it if two put it in opposite orders, each by more than any stated margin, and it's otherwise too close to tell if one is within that margin. Signs are counted likewise. A percentage is null where the mean size is within the margin. Agreement between methods doesn't show that they're right.", "quantities": [{"quantity": "the mean weak-field Hall coefficient at 295 K, for equal mean free paths, in 1e-10 m³/C", "methods_and_checks": ["Plane-wave PAW DFT, on perfect crystals at zero pressure, some of which may really be disordered, or stable only at another pressure or temperature. The main method is r²SCAN. Every method takes the main one's 0 K lattice. The transport is semiclassical, and the scattering isn't calculated: all states are assumed to have equal paths. The mean is a third of the Hall tensor's trace, and is negative for electrons. Our Hall coefficients missed their lab check, which was fixed beforehand for equal paths. In 15 nonmagnetic compounds at room temperature, two of them silicides and none an aluminide, the main method's differed from the measured ones by a median 59%, with one sign wrong, and 5 of 14 elements' signs were wrong too. For equal times the compounds' differed by 57%, with no sign wrong. With the phonons' own scattering they differed by 39%, with no sign wrong, in the 14 that gave a value. Most of the measurements are of films or were read off figures, and three doubtful ones were left out. Other studies of three of our worst misses, which we looked for only afterwards, differ from those used by up to tenfold and lie nearer to ours, so these figures may overstate our errors up to twofold."], "members": [{"member": "RuSn2 (I4/mcm)", "note": "In HSE06 the program warned of a possible lower state, with a gap or unpaired spins, though true metals can get that warning too. None was searched for. For a field along at least one axis, the Hall coefficient's sign depends on the scattering.", "r²SCAN": 1.56, "PBEsol": 1.22, "LAK": 1.61, "HSE06": 1.56, "r²SCAN with spin–orbit coupling": 1.6}, {"member": "Ru3Sn7 (Im-3m)", "note": "In HSE06 the program warned of a possible lower state, with a gap or unpaired spins, though true metals can get that warning too. None was searched for.", "r²SCAN": 10.2, "PBEsol": 11.5, "LAK": 7.22, "HSE06": 9.22, "r²SCAN with spin–orbit coupling": 10.9}], "agreement": {"margin": 0.05, "all methods": {"on_each_member's_sign": {"agree": 2, "disagree": 0}, "on_each_pair's_order": {"agree": 1, "disagree": 0}}, "PBEsol against r²SCAN": {"on_each_member's_sign": {"agree": 2, "disagree": 0}, "on_each_pair's_order": {"agree": 1, "disagree": 0}, "mean_difference": 0.48, "mean_absolute_difference_as_percent_of_the_mean_size": 13.9, "mean_absolute_difference_in_changes_between_members_as_percent_of_their_mean_size": 19.0}, "LAK against r²SCAN": {"on_each_member's_sign": {"agree": 2, "disagree": 0}, "on_each_pair's_order": {"agree": 1, "disagree": 0}, "mean_difference": -1.46, "mean_absolute_difference_as_percent_of_the_mean_size": 25.8, "mean_absolute_difference_in_changes_between_members_as_percent_of_their_mean_size": 35.1}, "HSE06 against r²SCAN": {"on_each_member's_sign": {"agree": 2, "disagree": 0}, "on_each_pair's_order": {"agree": 1, "disagree": 0}, "mean_difference": -0.49, "mean_absolute_difference_as_percent_of_the_mean_size": 8.3, "mean_absolute_difference_in_changes_between_members_as_percent_of_their_mean_size": 11.3}, "r²SCAN with spin–orbit coupling against r²SCAN": {"on_each_member's_sign": {"agree": 2, "disagree": 0}, "on_each_pair's_order": {"agree": 1, "disagree": 0}, "mean_difference": 0.37, "mean_absolute_difference_as_percent_of_the_mean_size": 6.3, "mean_absolute_difference_in_changes_between_members_as_percent_of_their_mean_size": 7.6}}}, {"quantity": "the mean weak-field Hall coefficient at 295 K, for equal relaxation times, in 1e-10 m³/C", "methods_and_checks": ["Plane-wave PAW DFT, on perfect crystals at zero pressure, some of which may really be disordered, or stable only at another pressure or temperature. The main method is r²SCAN. Every method takes the main one's 0 K lattice. The transport is semiclassical, and the scattering isn't calculated: all states are assumed to have equal times. The mean is a third of the Hall tensor's trace, and is negative for electrons. Our Hall coefficients missed their lab check, which was fixed beforehand for equal paths. In 15 nonmagnetic compounds at room temperature, two of them silicides and none an aluminide, the main method's differed from the measured ones by a median 59%, with one sign wrong, and 5 of 14 elements' signs were wrong too. For equal times the compounds' differed by 57%, with no sign wrong. With the phonons' own scattering they differed by 39%, with no sign wrong, in the 14 that gave a value. Most of the measurements are of films or were read off figures, and three doubtful ones were left out. Other studies of three of our worst misses, which we looked for only afterwards, differ from those used by up to tenfold and lie nearer to ours, so these figures may overstate our errors up to twofold."], "members": [{"member": "RuSn2 (I4/mcm)", "note": "In HSE06 the program warned of a possible lower state, with a gap or unpaired spins, though true metals can get that warning too. None was searched for. For a field along at least one axis, the Hall coefficient's sign depends on the scattering.", "r²SCAN": 1.64, "PBEsol": 1.41, "LAK": 1.78, "HSE06": 1.45, "r²SCAN with spin–orbit coupling": 1.59}, {"member": "Ru3Sn7 (Im-3m)", "note": "In HSE06 the program warned of a possible lower state, with a gap or unpaired spins, though true metals can get that warning too. None was searched for.", "r²SCAN": 9.22, "PBEsol": 9.99, "LAK": 7.22, "HSE06": 8.8, "r²SCAN with spin–orbit coupling": 10.7}], "agreement": {"margin": 0.05, "all methods": {"on_each_member's_sign": {"agree": 2, "disagree": 0}, "on_each_pair's_order": {"agree": 1, "disagree": 0}}, "PBEsol against r²SCAN": {"on_each_member's_sign": {"agree": 2, "disagree": 0}, "on_each_pair's_order": {"agree": 1, "disagree": 0}, "mean_difference": 0.27, "mean_absolute_difference_as_percent_of_the_mean_size": 9.2, "mean_absolute_difference_in_changes_between_members_as_percent_of_their_mean_size": 13.2}, "LAK against r²SCAN": {"on_each_member's_sign": {"agree": 2, "disagree": 0}, "on_each_pair's_order": {"agree": 1, "disagree": 0}, "mean_difference": -0.93, "mean_absolute_difference_as_percent_of_the_mean_size": 19.7, "mean_absolute_difference_in_changes_between_members_as_percent_of_their_mean_size": 28.2}, "HSE06 against r²SCAN": {"on_each_member's_sign": {"agree": 2, "disagree": 0}, "on_each_pair's_order": {"agree": 1, "disagree": 0}, "mean_difference": -0.305, "mean_absolute_difference_as_percent_of_the_mean_size": 5.6, "mean_absolute_difference_in_changes_between_members_as_percent_of_their_mean_size": 3.0}, "r²SCAN with spin–orbit coupling against r²SCAN": {"on_each_member's_sign": {"agree": 2, "disagree": 0}, "on_each_pair's_order": {"agree": 1, "disagree": 0}, "mean_difference": 0.715, "mean_absolute_difference_as_percent_of_the_mean_size": 14.1, "mean_absolute_difference_in_changes_between_members_as_percent_of_their_mean_size": 20.2}}}, {"quantity": "the transverse magnetoresistance at 295 K, in 10 T and for a path of 10 nm, in %", "methods_and_checks": ["Plane-wave PAW DFT, on perfect crystals at zero pressure, some of which may really be disordered, or stable only at another pressure or temperature. The main method is r²SCAN. Every method takes the main one's 0 K lattice. The transport is semiclassical, and the scattering isn't calculated: all states are assumed to have equal paths. It's a mean over three axes at right angles, and has no lab check."], "members": [{"member": "RuSn2 (I4/mcm)", "note": "In HSE06 the program warned of a possible lower state, with a gap or unpaired spins, though true metals can get that warning too. None was searched for.", "r²SCAN": 2.2, "PBEsol": 2.1, "LAK": 2.2, "HSE06": 2.1, "r²SCAN with spin–orbit coupling": 1.7}, {"member": "Ru3Sn7 (Im-3m)", "note": "In HSE06 the program warned of a possible lower state, with a gap or unpaired spins, though true metals can get that warning too. None was searched for.", "r²SCAN": 5.1, "PBEsol": 5.4, "LAK": 4.5, "HSE06": 4.7, "r²SCAN with spin–orbit coupling": 4.2}], "agreement": {"margin": 0.01, "all methods": {"on_each_member's_sign": {"agree": 2, "disagree": 0}, "on_each_pair's_order": {"agree": 1, "disagree": 0}}, "PBEsol against r²SCAN": {"on_each_member's_sign": {"agree": 2, "disagree": 0}, "on_each_pair's_order": {"agree": 1, "disagree": 0}, "mean_difference": 0.1, "mean_absolute_difference_as_percent_of_the_mean_size": 5.5, "mean_absolute_difference_in_changes_between_members_as_percent_of_their_mean_size": 13.8}, "LAK against r²SCAN": {"on_each_member's_sign": {"agree": 2, "disagree": 0}, "on_each_pair's_order": {"agree": 1, "disagree": 0}, "mean_difference": -0.3, "mean_absolute_difference_as_percent_of_the_mean_size": 8.2, "mean_absolute_difference_in_changes_between_members_as_percent_of_their_mean_size": 20.7}, "HSE06 against r²SCAN": {"on_each_member's_sign": {"agree": 2, "disagree": 0}, "on_each_pair's_order": {"agree": 1, "disagree": 0}, "mean_difference": -0.25, "mean_absolute_difference_as_percent_of_the_mean_size": 6.8, "mean_absolute_difference_in_changes_between_members_as_percent_of_their_mean_size": 10.3}, "r²SCAN with spin–orbit coupling against r²SCAN": {"on_each_member's_sign": {"agree": 2, "disagree": 0}, "on_each_pair's_order": {"agree": 1, "disagree": 0}, "mean_difference": -0.7, "mean_absolute_difference_as_percent_of_the_mean_size": 19.2, "mean_absolute_difference_in_changes_between_members_as_percent_of_their_mean_size": 13.8}}}]}